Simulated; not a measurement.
{"formula": "LaAg2In2", "space_group": "I4/mmm", "property": "plasma frequency and Fermi velocity", "method": {"name": "r²SCAN", "program": "The DFT code and BoltzTraP2 26.3.1", "known_error": "In our tests on 28 metals, its plasma frequencies missed the measured ones by 13% in the median and were mostly too high, most of all in the magnets Fe and FeSn, at 1.7 and 2.6 times the measured."}, "notes": ["BoltzTraP2 interpolated the bands from 161 irreducible k-points. The sums over the Fermi surface are at 300 K, without spin–orbit coupling. The plasma frequency is Drude's, unscreened. All electrons are taken to have one mean free path λ, which isn't calculated. Correlations that make electrons heavier are left out."], "structure": {"cell": {"a": 4.497, "c": 12.08}, "sites": [["La", "2a", 0, 0, 0], ["Ag", "4e", 0, 0, 0.3897], ["In", "4d", 0, 0.5, 0.25]], "relaxed_in": "r²SCAN", "starting_structure": "a calculated one from the Alexandria database"}, "values": {"plasma_frequency_eV": 5.18, "rms_fermi_velocity_1e5_m_per_s": 6.92, "resistivity_times_mean_free_path_1e-16_ohm_m2": 13.3, "lowest_plasma_frequency_eV": 4.11, "highest_plasma_frequency_eV": 5.63, "resistivity_times_mean_free_path_along_best_axis_1e-16_ohm_m2": 11.4, "resistivity_times_mean_free_path_along_worst_axis_1e-16_ohm_m2": 20.0}, "ground_state": {"method": "r²SCAN", "program": "dft", "energy_above_hull_meV_per_atom": 36, "magnetic_order": "none"}, "notes_on_the_results": {"notes": ["The plasma frequency is 5.63 eV in the ab plane and 4.11 along c, with a root mean square of 5.18. On their own k-mesh, these sums have 0.52 states per eV and atom at the Fermi level.", "The resistivity times λ is 11.4 × 10⁻¹⁶ Ω m² in the ab plane and 20.0 along c, with a harmonic mean of 13.3."]}, "run_times": {"this_property": ["r²SCAN single point with band energies, 3 runs (5 atoms, 400 k-points): from 11 s (bands at 65 k-points) to 25 s (bands at 320 k-points) on 4 vCPUs (AMD EPYC), summing to 54 s.", "BoltzTraP2, band interpolation and Boltzmann transport, 2 runs (5 atoms, 5 bands): 8 s (65 irreducible k-points) and 9 s (161 irreducible k-points) on 4 vCPUs (AMD EPYC).", "Together these used 4.7 vCPU-minutes."]}}